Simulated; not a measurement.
{"material": "amorphous Ge₃₆As₃₀Te₃₄", "family": "selector and phase-change alloys", "design": {"base": "Ge", "second": "As", "second_percent": 30, "third": "Te", "third_percent": 34, "fourth": null, "fourth_percent": 0}, "nominal_atomic_percent": {"As": 30.0, "Ge": 36.0, "Te": 34.0}, "method": "One cell of this glass, which learned potentials quenched from the melt and DFT then relaxed. One cell's values scatter about the glass's. The melts were cooled under a load, which was chosen to bring six trial glasses near their measured densities. So fast a quench leaves more disorder than a real glass has, and the composition may really crystallise or unmix. VASP then calculated the cells in r²SCAN+rVV10 at one k-point, without spin. A cell counts as relaxed if no force is over 0.15 eV/Å. A learned potential proposes how the ions follow a strain or a field, and directions in which it slides are pinned. That can leave one cell's modulus a fifth too high. The moduli are Voigt's averages, an upper bound. Neighbours are counted within 0.4 Å of the sum of their covalent radii but not across four-membered rings, and their means are over the atoms. The mean bond length averages each kind of bond's median. The formation energy is from the elements' crystals and molecules, whose runs had their own cutoff and k-meshes, with no correction. The electrons' responses are plain r²SCAN's. The spectrum is of independent electrons on a finer mesh, with the empty bands raised by HSE06's shift. Tauc's line is fitted where α is 100,000 to 400,000 per cm. The index is at 1550 nm, from that spectrum alone. The index leaves out the defects' absorption, below the Tauc gap or under 0.25 eV in r²SCAN. A nearly gapless cell's index can be a fifth from the others'.", "check_against_measurements": {"summary": "Against measurements on chalcogenide films and glasses, this method's mean error, and its root-mean-square error in a change, were: density 3% low and 4% (32 cases, and 1 with no value); Young's modulus 14% low and 20% (32 cases); index 7% high and 11% (18 cases); dielectric constant κ 4% high and 24% (8 cases, and 2 with no value); Tauc gap 22% low and 29% (27 cases). Over amorphous materials of all sorts, they were 1% high and 2% for 50 bond lengths, and 1% high and 13% for 53 coordination numbers. Between like materials the Tauc gap did no better than predicting no change. There were too few cases to judge dielectric constant κ. No formation energy or thermal conductivity was compared.", "properties": {"density": {"bar": "met", "least_change_taken_as_resolved": "10%"}, "Young's modulus": {"bar": "missed, with an error in a change of 20%, against a bar of 13% and 44% for predicting no change", "least_change_taken_as_resolved": "22%"}, "refractive index": {"bar": "missed, with an error in a change of 11%, against a bar of 3.5% and 22% for predicting no change", "least_change_taken_as_resolved": "13%"}, "mean bond length": {"bar": "missed, with an error in a change of 2.7% among films, against a bar of 2% and 22% for predicting no change", "least_change_taken_as_resolved": "4%"}, "mean coordination number": {"bar": "missed, with an error in a change of 13% (15% among films), against a bar of 10% and 69% for predicting no change", "least_change_taken_as_resolved": "17%"}}, "failed": {"Tauc gap, between like materials": "an error in a change of 29%, against a bar of 9% and 24% for predicting no change"}}, "atoms_in_the_cell": {"As": 30, "Ge": 36, "Te": 34}, "density_g_per_cm3": 5.36, "youngs_modulus_gpa": 35.654, "mean_coordination": 3.04, "mean_bond_length_angstrom": 2.571, "formation_energy_ev_per_atom": 0.073, "bulk_modulus_gpa": 23.605, "shear_modulus_gpa": 14.282, "failures": [], "structure_from_the_learned_potential": {"cubic_cell_side_angstrom": 14.102, "positions_angstrom": {"As": [[3.371, 8.525, 2.604], [11.777, 7.003, 2.817], [1.041, 3.024, 13.154], [7.887, 7.951, 3.528], [3.601, 1.13, 10.378], [5.242, 2.333, 5.838], [6.023, 0.58, 4.139], [8.574, 11.727, 11.294], [0.713, 7.349, 6.583], [5.102, 9.269, 5.573], [4.271, 6.408, 3.547], [13.322, 1.227, 4.711], [2.845, 14.078, 8.302], [12.75, 3.82, 1.961], [0.947, 6.313, 9.823], [3.806, 0.183, 3.064], [5.964, 12.755, 5.781], [4.88, 7.233, 9.25], [3.918, 11.452, 5.427], [6.074, 10.525, 2.349], [1.427, 7.457, 1.388], [12.488, 10.591, 2.33], [11.536, 0.149, 3.352], [0.676, 13.368, 4.994], [2.577, 3.171, 2.694], [7.427, 9.955, 4.907], [9.706, 7.046, 6.46], [8.143, 0.904, 13.264], [12.37, 5.002, 4.114], [11.732, 2.445, 12.386]], "Ge": [[1.294, 5.333, 12.129], [4.091, 11.879, 3.012], [10.016, 4.106, 9.181], [10.866, 12.543, 11.19], [3.129, 2.808, 0.29], [7.249, 4.536, 12.434], [11.817, 10.466, 6.302], [4.979, 4.35, 13.678], [10.226, 8.221, 4.295], [10.629, 10.715, 4.112], [13.037, 1.469, 7.858], [3.336, 11.871, 9.289], [9.141, 11.282, 13.624], [0.293, 2.201, 2.717], [7.363, 2.521, 7.112], [1.352, 1.605, 11.199], [13.743, 8.514, 2.843], [2.054, 5.575, 2.916], [0.067, 12.346, 2.785], [9.421, 2.382, 5.776], [7.395, 2.232, 11.236], [10.85, 2.287, 2.325], [2.295, 4.784, 8.431], [7.227, 7.56, 0.536], [12.61, 10.346, 13.541], [0.554, 5.511, 4.897], [11.45, 4.916, 12.501], [9.986, 2.29, 0.025], [8.264, 8.983, 7.025], [9.9, 2.229, 10.739], [2.635, 12.003, 11.636], [5.905, 9.092, 7.935], [4.309, 0.66, 0.677], [5.016, 0.327, 7.25], [9.792, 9.515, 10.573], [2.64, 8.2, 9.957]], "Te": [[4.724, 12.76, 13.125], [9.334, 4.92, 0.132], [7.558, 4.689, 8.555], [9.051, 3.687, 3.595], [1.87, 10.017, 8.251], [13.367, 6.49, 13.415], [5.959, 5.362, 1.804], [10.85, 0.291, 9.221], [9.72, 10.974, 7.935], [7.32, 6.226, 5.454], [1.297, 3.464, 6.356], [0.163, 0.263, 1.017], [7.242, 0.41, 8.662], [10.253, 8.927, 13.733], [3.888, 6.28, 7.005], [6.618, 1.862, 1.007], [11.437, 3.609, 7.023], [12.412, 8.155, 7.468], [3.552, 6.41, 12.848], [2.039, 11.154, 1.551], [12.387, 10.524, 10.612], [7.666, 12.344, 1.415], [9.785, 13.971, 5.276], [13.824, 3.095, 9.854], [10.992, 6.188, 10.294], [4.961, 9.104, 0.391], [0.369, 13.327, 11.509], [13.483, 12.36, 7.064], [7.038, 7.075, 11.896], [11.291, 12.84, 13.832], [1.152, 9.252, 4.869], [5.847, 11.211, 9.461], [2.025, 9.519, 12.216], [4.263, 3.489, 9.6]]}}, "structure_relaxed_by_dft": {"cubic_cell_side_angstrom": 14.179, "positions_angstrom": {"As": [[3.391, 8.487, 2.6], [11.875, 6.963, 2.828], [1.032, 3.051, 13.17], [8.017, 8.041, 3.483], [3.48, 1.1, 10.39], [5.24, 2.3, 5.752], [6.06, 0.49, 4.13], [8.862, 12.172, 11.422], [0.633, 7.329, 6.62], [5.194, 9.273, 5.48], [4.296, 6.334, 3.561], [13.547, 1.234, 4.778], [2.735, 14.163, 8.287], [12.891, 3.752, 1.921], [0.994, 6.328, 9.866], [3.823, 0.117, 3.128], [5.922, 12.788, 5.85], [4.96, 7.354, 9.265], [3.921, 11.409, 5.46], [6.12, 10.59, 2.345], [1.455, 7.422, 1.373], [12.591, 10.545, 2.361], [11.734, 0.152, 3.416], [0.763, 13.376, 5.051], [2.599, 3.161, 2.671], [7.498, 10.047, 4.861], [9.697, 7.087, 6.529], [8.07, 0.892, 13.356], [12.463, 4.917, 4.081], [11.692, 2.352, 12.376]], "Ge": [[1.335, 5.327, 12.159], [4.108, 11.89, 3.048], [9.988, 4.166, 9.218], [11.301, 13.01, 11.418], [3.111, 2.796, 0.256], [7.323, 4.519, 12.494], [11.951, 10.491, 6.398], [5.031, 4.291, 13.774], [10.355, 8.204, 4.335], [10.796, 10.693, 4.159], [12.891, 1.465, 7.957], [3.269, 11.946, 9.307], [9.234, 11.475, 13.725], [0.357, 2.13, 2.702], [7.358, 2.524, 7.07], [1.229, 1.603, 11.215], [13.862, 8.464, 2.862], [2.059, 5.539, 2.925], [0.091, 12.308, 2.87], [9.48, 2.386, 5.792], [7.394, 2.214, 11.294], [10.966, 2.237, 2.307], [2.387, 4.825, 8.461], [7.314, 7.548, 0.528], [12.609, 10.456, 13.64], [0.557, 5.48, 4.911], [11.508, 4.863, 12.544], [10.005, 2.177, 0.016], [8.334, 9.095, 7.021], [9.862, 2.217, 10.706], [2.556, 12.109, 11.682], [5.954, 9.168, 7.879], [4.257, 0.598, 0.694], [4.938, 0.339, 7.251], [9.751, 9.934, 10.549], [2.686, 8.254, 9.994]], "Te": [[4.693, 12.826, 13.134], [9.394, 4.871, 0.146], [7.574, 4.763, 8.453], [9.17, 3.666, 3.578], [1.763, 10.064, 8.333], [13.43, 6.456, 13.454], [5.998, 5.382, 1.817], [10.625, 0.361, 9.019], [9.763, 11.094, 7.975], [7.409, 6.274, 5.345], [1.314, 3.469, 6.482], [0.329, 0.105, 1.064], [7.186, 0.438, 8.629], [10.242, 9.086, 14.088], [3.939, 6.364, 7.059], [6.552, 1.878, 1.036], [11.48, 3.682, 7.064], [12.474, 8.179, 7.628], [3.638, 6.353, 12.824], [2.064, 11.093, 1.601], [12.428, 10.553, 10.81], [7.438, 12.506, 1.2], [9.887, 14.05, 5.217], [13.736, 3.138, 9.936], [10.914, 6.245, 10.426], [4.974, 9.088, 0.46], [0.194, 13.382, 11.476], [13.552, 12.478, 7.15], [7.105, 7.073, 11.974], [11.305, 12.911, 0.179], [1.076, 9.246, 4.937], [5.829, 11.369, 9.287], [2.113, 9.569, 12.263], [4.291, 3.429, 9.622]]}}, "run_times": ["melt and quench on a learned NEP in LAMMPS, and an anneal on PET-MAD-S 1.6, 6 runs (100 atoms): 699 to 730 s each on 4 vCPUs (Intel Xeon).", "r²SCAN+rVV10 relaxation in VASP, 6 runs (100 atoms): 370 to 1,759 s each on 16 vCPUs (AMD EPYC, Intel Xeon).", "r²SCAN response to a field in VASP, 2 runs (100 atoms): 2,325 to 2,541 s each on 16 vCPUs (Intel Xeon).", "r²SCAN+rVV10 force constants in VASP, 2 runs (100 atoms): 610 to 643 s each on 16 vCPUs (AMD EPYC).", "r²SCAN+rVV10 elastic constants in VASP, 6 runs (100 atoms): 602 to 1,612 s each on 16 vCPUs (AMD EPYC, Intel Xeon).", "HSE06 levels in VASP, 4 runs (100 atoms): 211 to 277 s each on 16 vCPUs (AMD EPYC, Intel Xeon).", "r²SCAN optical spectrum in VASP, 4 runs (100 atoms): 327 to 624 s each on 16 vCPUs (AMD EPYC, Intel Xeon).", "r²SCAN response to a field in VASP, with no result, 2 runs: 58 to 82 s each on 16 vCPUs (Intel Xeon)."]}